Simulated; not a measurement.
{"formula": "CsC2N5", "space_group": "C2/c", "property": "point defect", "of": {"defect": "C vacancy", "site_is_one_of": [["C", "4e", 0, 0.5779, 0.25], ["C", "4e", 0, 0.7052, 0.25]]}, "method": {"name": "r²SCAN supercell at one k-point, searched from several starting structures in PBEsol, corrected for its size, and set against HSE06's band edges", "program": "VASP 6.6.1, with our DFT code for the band edges and the permittivity, and pydefect 0.10.1 for the correction"}, "notes": ["Charges from +4 to −2 were calculated, in a supercell of 64 atoms whose images lie 11.1 Å apart. There, at one mean-value k-point, away from Γ, VASP relaxed 23 defect structures with PBEsol, and then, with r²SCAN, the best at each charge that the defect held. A relaxation stops, often at its first step in the second functional, once it is predicted to gain under 4 meV more in the first or 8 meV in the second, and that gain is counted. One that runs out of steps may have up to 50 meV left. The size correction (after Kumagai and Oba) uses a static permittivity of 4.1 to 4.9 by axis.", "Only the nearest neighbours are listed, so longer bonds may be left out.", "The remaining notes are on the crystal's structure and ground state.", "The gap in r²SCAN is typically 20 to 30% too narrow, by our tests."], "caution": "Some of these results are doubtful; see the notes after them.", "structure": {"cell": {"a": 8.424, "b": 11.095, "c": 6.908, "beta": 120.76}, "sites": [["Cs", "4e", 0, 0.1122, 0.25], ["C", "4e", 0, 0.5779, 0.25], ["C", "4e", 0, 0.7052, 0.25], ["N", "4e", 0, 0.8095, 0.25], ["N", "8f", 0.0871, 0.3981, 0.2758], ["N", "8f", 0.147, 0.4894, 0.7937]], "relaxed_in": "r²SCAN", "starting_structure": "a measured one from the Crystallography Open Database"}, "values": {"stable_charges": null, "transition_levels": null, "formation_energy_with_fermi_level_at_valence_band_top_eV": null, "formation_energy_with_fermi_level_in_mid_gap_eV": null}, "ground_state": {"method": "r²SCAN", "program": "our DFT code", "energy_above_hull_meV_per_atom": 246, "magnetic_order": "none"}, "notes_on_the_results": {"notes": ["The band edges are HSE06's, by our DFT code, 5.6 eV apart. Aligned by the mean electrostatic potential, HSE06's valence-band top lies 0.42 eV below r²SCAN's, and its conduction-band bottom 0.47 eV above r²SCAN's, whose gap is 4.71 eV with the supercell's settings. Unless it is said below, a deep level stays put while those edges move, so its depth changes by that edge's shift.", "The defect's levels aren't settled, since at a charge of +4 a run didn't finish or didn't settle, and at a charge of +3 the whole cell rearranged. Started from the same rearrangement, the perfect supercell gains nothing that matters in PBEsol, so the rearrangement is the defect's own, and reaches too far for this cell.", "The study goes on without counting those runs of the defect, so none of the numbers below is settled. That leaves no calculated state at a charge of +4 and +3, though one there may be stable. It may lie far lower, so any formation energy below may be far too high, and any charge beyond those that were calculated is a guess. As the Fermi level rises through the gap, the defect's charge goes from +1 to 0. (+1/0) lies 1.65 eV above the valence-band top and 3.94 eV below the conduction-band bottom. But one of the defect's orbitals is on the border between those that move with their band edge and those that don't, which leaves its acceptor level (between 5.21 and 5.59 eV above the valence-band top) unsettled.", "At a charge of 0, one N atom nearby moves 1.8 Å, and then has 1 N at 1.11 Å, while one other N atom moves 1.4 Å. At a charge of +1, with one unpaired electron and 53% of the atoms' spin on one N, one C atom nearby moves 2.8 Å away from the site, and then has 1 N at 1.22 Å.", "Formation energy, not settled: −0.17 eV with the Fermi level in mid-gap (−1.82 eV at the valence-band top and −0.17 eV at the conduction-band bottom), with a chemical potential, counted from the element at 0 K, of −0.06 eV for C, in equilibrium with solid CsC₂N₃ from our own calculations and solid Cs₂CN₂ from the Materials Project. By these energies the crystal can't form from N₂ at 1000 K and 1 bar (−1.03 eV for N), so, of the growths that its competing phases allow, the one that needs the least of that gas is taken, whether or not it is the best. Under the conditions that favour it least, it costs 0.06 eV more. Where the energy is below zero, the defect would form until it had moved the Fermi level. These energies put the crystal 242 meV per atom above its competing phases of other formulas, so it is taken as level with them, which narrows the chemical potentials' range or fixes them.", "At a charge of +1 the defect can capture an electron from the conduction-band bottom, which frees 3.94 eV. Its luminescence isn't settled, since its levels aren't, so these numbers are only for information. The atoms then rearrange, by 11.2 amu^½ Å in mass-weighted distance, and give 3.54 eV to phonons, so the emission peaks at 0.40 eV. Of that relaxation, 0.24 eV is the correction for the cell's size, mostly for the ions' polarisation beyond it. The motion and its forces are only those within the cell. An atom moves by 1.5 Å or more, so that distance is too long if a like site lies nearer. By the forces that set off that motion, the phonons' mean energy is 24 meV, and so the Huang–Rhys factor is 145. That makes the band 0.69 eV wide at half its height in the cold, and 1.04 eV at 300 K. The two states' parabolas cross 0.01 eV up, which is the classical barrier to capture without light. Any error in HSE06's gap passes into these energies.", "At a charge of +4 and +3 at least one starting structure didn't settle, or rearranged the whole cell, and is left out. It didn't settle on every site, so a lower one may have been missed.", "These further numbers aren't settled. A state at a charge of +3 isn't counted, since the whole cell rearranged. If it is counted, then by r²SCAN's own states, at +3, +2, +1, 0, −1 and −2, the uncounted state at a charge of +3 misses being stable by 1.13 eV. A carrier in a wide orbital is counted from its band edge there, and moves with it from r²SCAN to HSE06. The energy of so spread a hole depends on the cell. At its one k-point, the perfect crystal's highest filled level lies 0.01 eV below the valence-band top."], "on_the_method": {"known_error": "This sort of defect wasn't checked systematically, but donors' levels deeper than 0.1 eV were 0.4 eV from measured ones on average, and anion vacancies' 0.6 eV; formation energies were 0.5 eV off for Schottky and Frenkel pairs, nearly all in halides, and a like calculation of neutral oxygen vacancies was 0.8 eV off."}}, "run_times": {"this_property": ["Our DFT code, r²SCAN single point (16 atoms, 36 k-points): 8 s on 4 vCPUs (Intel Xeon 6975P-C).", "Our DFT code, HSE06 single point (16 atoms, 3×3×3 k-mesh): 25 s on 16 vCPUs (Intel Xeon).", "Our DFT code, r²SCAN single point with band energies (16 atoms, 80 k-points, bands at 4 k-points): 10 s on 4 vCPUs (AMD EPYC).", "Our DFT code, r²SCAN DFPT Γ-point phonons, permittivity and Born charges with their ground state (16 atoms, 36 k-points, further k-points of its own for the field's response): 25 s on 16 vCPUs (AMD EPYC).", "pydefect, finite-size charge corrections, 26 runs: 1 to 3 s each on 4 vCPUs, summing to 62 s.", "Its runs, timed or not, include those on the perfect crystal, and any on an element, but not those behind its hull of competing phases."]}}